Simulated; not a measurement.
{"formula": "BaAu2SnS4", "space_group": "C222_1", "property": "point defect", "of": {"defect": "Au vacancy"}, "method": {"name": "HSE06 supercell at one k-point, with the atoms held where r²SCAN+rVV10 left them after a search in PBEsol, and corrected for its size", "program": "VASP 6.6.1, with our DFT code for the band gap and the permittivities, and pydefect 0.10.1 for the correction", "known_error": "This sort of defect wasn't checked systematically, but donors' levels deeper than 0.1 eV were 0.3 eV from measured ones on average, and anion vacancies' 0.5 eV; it binds localised holes less deeply than our study in r²SCAN, by up to 2 eV in the widest gaps."}, "notes": ["Charges from +1 to −1 were calculated, in a supercell of 48 atoms whose images lie 11.0 Å apart. There, at one mean-value k-point, away from Γ, VASP relaxed eight defect structures with PBEsol, and then, with r²SCAN+rVV10, the best at each charge that the defect held. A relaxation stops, often at its first step in the second functional, once it is predicted to gain under 4 meV more in the first or 8 meV in the second, and that gain is counted. One that runs out of steps may have up to 50 meV left. The size correction (after Kumagai and Oba) uses a static permittivity of 9.9 to 13.0 by axis."], "caution": "Some of these results are doubtful; see the notes after them.", "values": {"host_band_gap_eV": 1.48, "stable_charges": [0, -1], "further_charges_may_be_stable": true, "transition_levels": [{"charges": "0/-1", "above_valence_band_eV": null, "below_conduction_band_eV": null}]}, "structure": {"cell": {"a": 6.709, "b": 10.991, "c": 10.955}, "sites": [["Ba", "4b", 0, 0.2201, 0.25], ["Au", "8c", 0.003, 0.0932, 0.5971], ["Sn", "4a", 0.499, 0, 0], ["S", "8c", 0.2152, 0.3222, 0.0055], ["S", "8c", 0.2137, 0.4885, 0.3202]], "relaxed_in": "r²SCAN+rVV10", "starting_structure": "a calculated one from the Open Quantum Materials Database"}, "ground_state": {"method": "r²SCAN+rVV10", "program": "our DFT code", "energy_above_hull_meV_per_atom": 0, "magnetic_order": "none"}, "notes_on_the_results": {"notes": ["VASP then ran HSE06 on three of the defect's structures and on the perfect cell, with the atoms held. Those are the states that were stable in r²SCAN or might become so, and the hybrid hasn't tested any other charge. The valence-band top is the perfect cell's highest level, moved by r²SCAN's step from its k-point to the true top, and the gap of 1.5 eV is HSE06's by our DFT code. These values leave out spin–orbit coupling, which narrows the ground state's gap by 0.08 eV.", "As the Fermi level rises through the gap, the defect's charge goes from 0 to −1. (0/−1) isn't settled: at a charge of 0, the study in r²SCAN, with self-interaction taken out, traps its hole, and the hybrid binds it less than that study does, and by under 0.6 eV if at all, on a structure from that study. It isn't known whether the defect can turn positive.", "Counting from the valence-band top, the study from r²SCAN+rVV10's energies, in the same gap, has (0/−1) at 0.31 eV. That study's energy at a charge of 0 isn't plain r²SCAN's, whose self-interaction tends to spread a carrier. The trapped hole's energy is taken from its orbital, as calculated in the same structure without that carrier.", "At a charge of −1, its 2 nearest S (at first 2.33 Å away) move by up to 0.1 Å outwards and 0.1 Å inwards.", "With self-interaction taken out, the study in r²SCAN traps a hole 0.31 eV from the valence-band top, at a charge of 0. Methods can differ by half an eV or more on such a carrier, even on one structure.", "These further numbers aren't settled. A state at a charge of 0 isn't counted, since a carrier is bound less than in r²SCAN with its self-interaction taken out. If it is counted, then by HSE06's own states, at 0 and −1, (0/−1) lies 0.15 eV above the valence-band top. The energy of so spread a hole depends on the cell. At its one k-point, the perfect crystal's highest filled level lies 0.30 eV below the valence-band top, and the hole gains up to 0.11 eV by exchange with itself.", "No starting structure put a second hole into the first one's distortion, so a state with two may lie lower than any here, which would deepen its level or add one.", "The remaining notes are on the crystal's structure and ground state.", "At its size, the gap in r²SCAN+rVV10 is typically 20 to 40% too narrow, by our tests, and can be under half the real one."]}, "run_times": {"this_property": ["Our DFT code, r²SCAN single point, 2 runs (16 atoms): 16 s (32 k-points) and 35 s (108 k-points) on 4 vCPUs (AMD EPYC).", "Our DFT code, r²SCAN single point with band energies (16 atoms, 32 k-points, bands at 54 k-points): 18 s on 16 vCPUs (AMD EPYC).", "Our DFT code, r²SCAN single point with band energies, 2 runs (16 atoms): 30 s (63 k-points, bands at 4 k-points) and 47 s (32 k-points, bands at 8 k-points) on 4 vCPUs.", "Our DFT code, HSE06 single point with band energies (16 atoms, 63 k-points, bands at 1 k-point): 1.9 min on 32 vCPUs (AMD EPYC).", "Our DFT code, r²SCAN DFPT Γ-point phonons, permittivity and Born charges with their ground state (16 atoms, 75 k-points, further k-points of its own for the field's response): 2.8 min on 16 vCPUs (AMD EPYC).", "pydefect, finite-size charge corrections, 12 runs: 2 to 4 s each on 4 vCPUs, summing to 29 s.", "Its runs, timed or not, include those on the perfect crystal, and the semilocal search for the defect's structures."]}}